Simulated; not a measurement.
{"material": "amorphous Hf₅₅Zr₂₉Si₁₆ oxide", "family": "amorphous high-κ oxides", "design": {"base": "Hf", "second": "Zr", "second_percent": 29, "third": "Si", "third_percent": 16, "fourth": null, "fourth_percent": 0, "nitrogen": 0}, "nominal_atomic_percent": {"Hf": 18.33, "O": 66.67, "Si": 5.33, "Zr": 9.67}, "method": "One cell of this glass, which learned potentials quenched from the melt and DFT then relaxed. One cell's values scatter about the glass's. Springs kept the hot anions from pairing. So fast a quench leaves more disorder than a real glass has, and the composition may really crystallise or unmix. VASP then calculated the cells in r²SCAN+rVV10 at one k-point, without spin. A cell counts as relaxed if no force is over 0.15 eV/Å. A learned potential proposes how the ions follow a strain or a field, and directions in which it slides are pinned. That can leave one cell's modulus a fifth too high. The moduli are Voigt's averages, an upper bound. Neighbours are counted within 1.32 times the cation's usual distance to its three nearest anions, and their means are over the cations. The mean bond length averages each kind of bond's median. The formation energy is from the elements' crystals and molecules, whose runs had their own cutoff and k-meshes, with no correction. The electrons' responses are plain r²SCAN's. The spectrum is of independent electrons on a finer mesh, with the empty bands raised by HSE06's shift. Tauc's line is fitted where α is 30,000 to 200,000 per cm, and no gap is given where it ends well below the cells' lowest transitions. The index is at 633 nm, from ε∞ in a finite field, with that spectrum's dispersion.", "check_against_measurements": {"summary": "Against measurements on dense films and bulk glasses of oxides and oxynitrides, this method's mean error, and its root-mean-square error in a change, were: density 1% low and 5% (45 cases); Young's modulus 18% low and 21% (29 cases); index 1% high and 3% (34 cases); dielectric constant κ 3% low and 37% (76 cases); Tauc gap 13% low and 23% (31 cases, and 1 with no value). Over amorphous materials of all sorts, they were 1% high and 2% for 50 bond lengths, and 1% high and 13% for 53 coordination numbers. No formation energy or thermal conductivity was compared.", "properties": {"density": {"bar": "met", "least_change_taken_as_resolved": "12%"}, "Young's modulus": {"bar": "missed, with an error in a change of 21% (23% among films), against a bar of 11% and 64% for predicting no change", "least_change_taken_as_resolved": "26%"}, "refractive index": {"bar": "missed, with an error in a change of 4.1% among films, against a bar of 3.5% and 19% for predicting no change", "least_change_taken_as_resolved": "7%"}, "dielectric constant κ": {"bar": "missed, with an error in a change of 37% (45% among films), against a bar of 15% and 90% for predicting no change", "least_change_taken_as_resolved": "57%"}, "Tauc gap": {"bar": "missed, with an error in a change of 23%, against a bar of 9% and 39% for predicting no change", "least_change_taken_as_resolved": "26%"}, "mean bond length": {"bar": "missed, with an error in a change of 2.7% among films, against a bar of 2% and 22% for predicting no change", "least_change_taken_as_resolved": "4%"}, "mean coordination number": {"bar": "missed, with an error in a change of 13% (15% among films), against a bar of 10% and 69% for predicting no change", "least_change_taken_as_resolved": "17%"}}}, "atoms_in_the_cell": {"Hf": 18, "O": 66, "Si": 6, "Zr": 9}, "density_g_per_cm3": 7.029, "youngs_modulus_gpa": 136.483, "mean_coordination": 5.879, "mean_bond_length_angstrom": 2.056, "formation_energy_ev_per_atom": -3.545, "static_dielectric_constant": 16.335, "refractive_index": 2.019, "tauc_gap_ev": 5.347, "bulk_modulus_gpa": 118.01, "shear_modulus_gpa": 52.202, "electronic_dielectric_constant": 3.959, "hse06_gap_between_levels_at_gamma_ev": 5.202, "failures": [], "structure_from_the_learned_potential": {"cubic_cell_side_angstrom": 10.772, "positions_angstrom": {"Hf": [[3.458, 9.026, 6.612], [9.056, 5.462, 2.674], [7.014, 8.978, 8.316], [5.697, 6.757, 6.208], [3.482, 6.445, 3.67], [8.75, 7.01, 5.558], [1.573, 10.561, 3.388], [3.083, 2.904, 2.986], [0.974, 6.197, 8.323], [0.425, 1.336, 8.242], [9.33, 9.207, 2.952], [9.97, 2.236, 2.927], [7.441, 1.44, 8.231], [3.761, 1.324, 7.813], [5.067, 2.125, 10.47], [9.592, 7.807, 10.311], [0.39, 8.788, 6.655], [9.555, 3.919, 9.026]], "O": [[6.342, 3.665, 0.914], [2.959, 10.17, 8.25], [3.239, 1.279, 10.018], [6.165, 3.043, 8.786], [4.408, 0.212, 6.17], [9.408, 2.046, 7.683], [10.036, 5.855, 9.59], [7.38, 1.926, 6.134], [10.478, 8.239, 8.587], [4.445, 5.256, 5.295], [0.862, 0.216, 9.818], [2.3, 6.717, 1.851], [4.262, 3.042, 6.839], [8.22, 1.335, 2.439], [8.001, 4.288, 7.533], [5.578, 5.55, 7.823], [5.23, 8.421, 7.525], [5.528, 0.749, 8.81], [0.404, 2.865, 9.708], [1.152, 8.384, 0.116], [9.013, 7.303, 3.534], [5.384, 2.092, 4.221], [2.13, 5.915, 9.844], [8.428, 2.331, 9.952], [3.908, 4.747, 2.656], [2.067, 7.811, 7.429], [2.173, 3.509, 1.221], [7.193, 5.603, 5.39], [7.113, 8.928, 2.353], [7.718, 7.473, 7.258], [1.873, 9.559, 5.297], [6.479, 1.013, 0.762], [10.367, 0.109, 3.746], [2.18, 10.699, 1.397], [7.996, 10.548, 9.405], [7.656, 10.398, 7.012], [0.698, 8.729, 2.744], [6.745, 8.084, 4.918], [7.399, 5.079, 9.782], [10.287, 4.045, 2.206], [9.663, 2.396, 4.949], [9.586, 5.097, 4.761], [7.761, 3.774, 3.344], [9.332, 9.47, 0.952], [0.017, 4.467, 7.505], [1.25, 1.865, 2.854], [4.117, 3.827, 10.108], [7.553, 8.018, 10.096], [5.298, 10.2, 3.883], [4.423, 9.049, 0.009], [10.632, 6.758, 6.407], [7.897, 10.293, 4.174], [1.953, 1.896, 7.271], [10.593, 10.692, 6.909], [2.365, 5.117, 6.957], [7.555, 6.007, 1.447], [10.267, 1.38, 1.065], [4.095, 7.69, 5.256], [9.594, 8.925, 5.38], [4.749, 7.608, 2.598], [3.176, 0.926, 4.0], [4.438, 2.103, 1.742], [1.608, 6.211, 4.381], [2.437, 3.64, 4.914], [10.322, 6.838, 1.347], [5.268, 6.085, 0.311]], "Si": [[6.629, 9.296, 3.88], [6.619, 5.171, 0.44], [6.635, 4.545, 8.419], [4.645, 0.707, 4.633], [1.002, 7.613, 1.55], [3.472, 4.225, 6.124]], "Zr": [[1.358, 1.765, 0.487], [2.594, 9.821, 10.296], [8.033, 3.682, 5.424], [5.76, 8.013, 1.009], [8.465, 0.649, 0.387], [3.244, 5.111, 0.468], [0.764, 4.899, 5.509], [8.994, 0.432, 5.698], [6.448, 2.313, 2.453]]}}, "structure_relaxed_by_dft": {"cubic_cell_side_angstrom": 10.75, "positions_angstrom": {"Hf": [[3.45, 9.01, 6.6], [9.065, 5.46, 2.676], [6.981, 8.968, 8.315], [5.68, 6.747, 6.2], [3.478, 6.432, 3.66], [8.725, 6.999, 5.554], [1.565, 10.559, 3.384], [3.076, 2.911, 2.976], [0.975, 6.181, 8.294], [0.424, 1.337, 8.223], [9.3, 9.201, 2.963], [9.943, 2.234, 2.933], [7.424, 1.436, 8.211], [3.755, 1.327, 7.799], [5.057, 2.099, 10.46], [9.583, 7.796, 10.292], [0.396, 8.764, 6.627], [9.526, 3.92, 8.997]], "O": [[6.326, 3.646, 0.914], [2.928, 10.161, 8.224], [3.22, 1.281, 9.99], [6.134, 3.018, 8.777], [4.405, 0.211, 6.158], [9.384, 2.026, 7.65], [10.024, 5.843, 9.574], [7.352, 1.91, 6.128], [10.439, 8.236, 8.56], [4.429, 5.25, 5.28], [0.836, 0.218, 9.807], [2.31, 6.731, 1.851], [4.269, 3.037, 6.82], [8.214, 1.29, 2.433], [7.964, 4.254, 7.508], [5.545, 5.53, 7.807], [5.205, 8.401, 7.513], [5.518, 0.715, 8.797], [0.411, 2.87, 9.677], [1.12, 8.36, 0.11], [8.992, 7.294, 3.53], [5.399, 2.094, 4.229], [2.132, 5.921, 9.822], [8.416, 2.336, 9.92], [3.92, 4.741, 2.644], [2.066, 7.794, 7.425], [2.178, 3.52, 1.222], [7.165, 5.59, 5.365], [7.109, 8.917, 2.348], [7.681, 7.454, 7.252], [1.869, 9.546, 5.282], [6.478, 1.003, 0.748], [10.339, 0.132, 3.749], [2.165, 10.673, 1.393], [8.0, 10.521, 9.38], [7.643, 10.364, 7.003], [0.686, 8.721, 2.745], [6.73, 8.07, 4.916], [7.386, 5.054, 9.755], [10.339, 4.056, 2.274], [9.65, 2.403, 4.955], [9.54, 5.098, 4.767], [7.792, 3.738, 3.31], [9.326, 9.454, 0.956], [10.749, 4.451, 7.473], [1.245, 1.865, 2.848], [4.107, 3.81, 10.09], [7.525, 8.007, 10.092], [5.271, 10.182, 3.856], [4.404, 9.037, 0.0], [10.617, 6.742, 6.393], [7.866, 10.277, 4.186], [1.953, 1.894, 7.236], [10.587, 10.663, 6.9], [2.346, 5.097, 6.939], [7.567, 5.976, 1.438], [10.244, 1.422, 1.055], [4.082, 7.68, 5.236], [9.568, 8.914, 5.366], [4.769, 7.577, 2.589], [3.169, 0.944, 3.994], [4.437, 2.076, 1.75], [1.592, 6.185, 4.353], [2.436, 3.624, 4.896], [10.303, 6.808, 1.356], [5.271, 6.075, 0.303]], "Si": [[6.604, 9.278, 3.873], [6.612, 5.151, 0.441], [6.603, 4.521, 8.399], [4.638, 0.715, 4.625], [0.993, 7.601, 1.557], [3.463, 4.214, 6.11]], "Zr": [[1.36, 1.783, 0.479], [2.564, 9.798, 10.27], [7.997, 3.666, 5.407], [5.764, 8.012, 0.989], [8.477, 0.64, 0.381], [3.253, 5.116, 0.459], [0.742, 4.865, 5.483], [8.988, 0.428, 5.704], [6.446, 2.287, 2.446]]}}, "run_times": ["melt and quench on the learned potential PET-MAD-S 1.6 (with VASP's single points, to correct its pressure), 6 runs (99 to 102 atoms): 8,318 to 9,343 s each on 4 vCPUs (AMD EPYC).", "r²SCAN+rVV10 relaxation in VASP, 6 runs (99 to 102 atoms): 233 to 593 s each on 16 vCPUs (AMD EPYC, Intel Xeon).", "r²SCAN response to a field in VASP, 4 runs (99 to 102 atoms): 880 to 2,900 s each on 16 vCPUs (AMD EPYC, Intel Xeon).", "r²SCAN+rVV10 force constants in VASP, 4 runs (99 to 102 atoms): 787 to 856 s each on 16 vCPUs (AMD EPYC).", "r²SCAN+rVV10 elastic constants in VASP, 6 runs (99 to 102 atoms): 743 to 1,085 s each on 16 vCPUs (AMD EPYC, Intel Xeon).", "HSE06 levels in VASP, 4 runs (99 to 102 atoms): 174 to 294 s each on 16 vCPUs (AMD EPYC, Intel Xeon).", "r²SCAN optical spectrum in VASP, 4 runs (99 to 102 atoms): 533 to 935 s each on 16 vCPUs (AMD EPYC, Intel Xeon)."]}